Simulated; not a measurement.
{"formula": "Cs3K2PuF9", "space_group": "P-3m1", "property": "Bader charges", "method": {"name": "r²SCAN+U (U = 1 eV on Pu), with Bader's analysis of the density", "program": "our DFT code", "known_error": "In our tests on over 100 crystals, our DFT code's and VASP's mean charges of an element differed by 0.01 e in the median, and by about 0.3 e at most, in perchlorates, where our DFT code's match a calculation with all the electrons."}, "notes": ["Sites are numbered by element in the order of the structure's list, and are given only where an element's atoms differ by 0.05 e or more.", "A Bader charge is not an oxidation state: in a salt it's usually smaller, and in an alloy it also counts how the atoms share the space.", "Our own script averages the atoms' charges, and gives any maximum of the density on a bond between two like atoms of a non-metal or metalloid to those atoms.", "The values leave out spin–orbit coupling.", "The remaining notes are on the crystal's structure and ground state.", "r²SCAN+U can choose the wrong magnetic order, or give one to a crystal that really has none."], "caution": "The crystal's structure or ground state is in some doubt; see the notes after the results.", "structure": {"cell": {"a": 6.782, "c": 8.653}, "sites": [["Cs", "1a", 0, 0, 0], ["Cs", "2d", "1/3", "2/3", 0.2415], ["K", "2d", "1/3", "2/3", 0.8172], ["Pu", "1b", 0, 0, 0.5], ["F", "3e", 0.5, 0, 0], ["F", "6i", 0.1444, 0.8556, 0.6544]], "relaxed_in": "r²SCAN+U (U = 1 eV on Pu)", "starting_structure": "a calculated one from the Alexandria database"}, "values": {"mean_charges_e": {"Cs": 0.91, "K": 0.88, "Pu": 2.72, "F": -0.8}, "charges_of_unlike_sites_e": {"F1": -0.87, "F2": -0.77}, "mean_basin_volumes_Å3": {"Cs": 38.1, "K": 18.5, "Pu": 16.4, "F": 18.3}}, "ground_state": {"method": "r²SCAN+U", "program": "our DFT code", "energy_above_hull_meV_per_atom": 39, "magnetic_order": "ferromagnetic", "kind_of_order_is_decided_in_this_method": false}, "notes_on_the_results": {"notes": ["The basins leave out 3% of the cell, where the density is under 0.001 electrons per bohr³.", "The remaining notes are on the crystal's structure and ground state.", "The ground state's moments on plutonium are the spins alone, without the orbital moments that spin–orbit coupling brings. The real moments on plutonium, and their order, may be quite different, or they may vanish.", "The magnetic order is undecided, since the lowest states are too close to rank with confidence."]}, "run_times": {"this_property": ["Our DFT code, r²SCAN+U single point with Bader charges (15 atoms, 144 k-points, spin-polarised): 33 s on 16 vCPUs (Intel Xeon)."]}}